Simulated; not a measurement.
{"formula": "Si3N4", "crystal": "β-Si3N4", "space_group": "P6_3/m", "property": "how much a point defect lowers the lattice thermal conductivity", "of": {"defect": "As on Si's site", "site": "6h (0.1754, 0.406, 0.25)", "charge": 1, "unpaired_electrons": 0, "guest's_distance_from_that_site_in_r²SCAN_Å": 0.02, "masses_amu": {"As": 74.9, "Si": 28.1}, "1e20_per_cm3_as_percent_of_the_atoms": 0.1}, "series": ["Defects on Si's site in β-Si3N4, at a charge of +1, as scatterers of heat", "As on Si's site in β-Si3N4, at each charge, as a scatterer of heat", "As on Si's site in different crystals, at a charge of +1, as a scatterer of heat"], "method": {"programs": "VASP 6.6.1 for the forces, phono3py 4.13 for three-phonon scattering and the Boltzmann equation, FourPhonon 1.3 for four-phonon scattering, and our own scripts for the sum over the three lowest branches, isotope scattering (by Tamura's formula), relaxations, force constants and T-matrix", "steps": ["The defect's spin and starting structure were taken from a separate search of ours in VASP, among several structures. By that search's energies in r²SCAN, set against HSE06's band edges, this is its stable charge for Fermi levels from 0 to 3.11 eV above the valence-band top, in a gap of 5.77 eV.", "It was relaxed in r²SCAN in supercells of 84 and 210 sites, and from r²SCAN's structure in HSE06 and in PBEsol in 84, each at that method's own lattice constants, in a uniform background charge. Its distances and stretching constants are given for the large supercell in r²SCAN, and for the small one in the other two.", "In each of those, force constants were calculated for the guest and its first neighbours, and for any far-moved or spin-bearing atoms and their neighbours, by moves of ±0.02 Å, with symmetry used for equivalent atoms. In r²SCAN's small supercell that was done for the nearest 17 atoms, out to about the second neighbours, and every method takes the outer ones' part from there. HSE06 and PBEsol take the change from the small supercell to the large one from r²SCAN. Further out, to about 9 Å, the change in the force constants comes from the defect's strain and the pure crystal's third-order constants.", "Each phonon's rate of scattering is the T-matrix's, which holds to all orders for one defect in an endless crystal (after Mingo and others, 2010). It's averaged over the defect's orientations, multiplied by the concentration, and added to the phonon's other rates. A rate that is given for a frequency is a weighted mean over the phonons within about 12% of it, each scaled to it as the fourth power (or within about 20% and as the square, for the pure crystal's). So near a sharp resonance it can be far from the rate at that very frequency. Mass and bonds interfere, so their separate parts don't add up to the whole. A resonance here is a frequency at which one scattering channel's phase shift rises through an odd multiple of π/2, where that channel scatters as strongly as it can. It may be sharp or very broad, and is counted only if the shift goes on by at least 0.1π before it falls back. The shifts are found with the crystal's spectrum smoothed over about 0.2% of its highest frequency, so a resonance that needs a sharper feature of that spectrum, such as a flat band's edge, isn't counted. In 200 tests on coarser grids of frequencies and wavevectors, 96% gave the same result within 3%. In the others the lowest resonance moved by up to 60%, or was found on only one grid.", "The pure crystal was relaxed in each method, at 0 K and with no thermal expansion. HSE06's was relaxed in r²SCAN with the hybrid's change in the forces and stress added, as found in a supercell of 84 atoms.", "Its harmonic force constants come from moving each atom by ±0.02 Å, in r²SCAN in a supercell of 210 atoms. HSE06's and PBEsol's are those, plus the method's own difference from r²SCAN in 84 atoms. Each supercell has one k-point, away from Γ, and a cutoff of 420 eV. The dipoles' long-range part has VASP's Born charges in PBEsol, and the electronic permittivity in r²SCAN from our DFT code. It's multiplied by 1.01 in HSE06 and 0.93 in PBEsol, as fitted to their distant force constants.", "Its third- and fourth-order constants were fitted to the forces in small, randomly shaken supercells, in r²SCAN and in PBEsol. HSE06 has no fit of its own. It takes r²SCAN's, with the third order multiplied by 1.01, the ratio of the two methods' cubic forces in one shaken supercell.", "The conductivity is the lattice's alone, with three-phonon, four-phonon and natural isotope scattering, and is a mean over directions unless one is named. Relaxation times were summed over a mesh of 1,701 wavevectors, except in the three lowest branches, which our own script summed over 6,000 distinct ones that crowd towards Γ. There the three- and four-phonon rates are interpolated, with the three-phonon ones near Γ calculated on meshes two and four times as fine. For longer waves than were calculated, both are taken to fall as the square of the frequency. What the full solution of the Boltzmann equation adds to the relaxation times' result was taken from a mesh of 275 wavevectors, and the tunnelling between branches was added."], "known_error": "This method missed our pass mark against measurements at 300 K. For 11 impurities that give few free carriers, r²SCAN's added thermal resistivity is typically off by a factor of 1.6, either way, where the mark was 1.5. The worst three are off by 2.5 to 3, and the conductivity itself typically by 22%. Of 21 pairs of their samples that differ clearly, 15 are in the right order. A twelfth impurity gave no result. It's much worse for dopants that give free carriers. For five in Si, 3C-SiC and GaN, the measured added resistivity is typically four times r²SCAN's, and can be far more, probably because the carriers' own scattering is left out. So these values aren't those of a crystal with that many free carriers. The change in the force constants is cut off beyond the nearest atoms, in every method alike. Against r²SCAN's own forces for a frozen sound wave, on ten dopants, that put the bonds' part of the scattering off by about 10% in the middle of the acoustic band, and by a typical factor of 1.5 (2.7 at worst) at the lowest frequencies tested, either way. Against published calculations of 12 defects, r²SCAN's added resistivity is within 40% for nine. For three shallow dopants it's about two to four times smaller than theirs, which we haven't explained."}, "results": {"r²SCAN": {"mean_conductivity_at_300_K_without_free_carriers_W_per_m_K": {"pure": 208, "1e17 per cm³": 208, "1e18 per cm³": 206, "1e19 per cm³": 187, "1e20 per cm³": 118, "1e21 per cm³": 50.5}, "defects_per_cm3_that_lower_it_by": {"a tenth": 9.6e+18, "half": 1.5e+20}, "with_1e20_defects_per_cm3": {"fall_at_300_K_percent": 43, "added_thermal_resistivity_at_300_K_m_K_per_kW": 3.7, "conductivity_at_300_K_with_part_of_the_scattering_W_per_m_K": {"the change of mass alone": 123, "the change of the bonds alone": 193}, "other_conductivities_W_per_m_K": {"across c, at 300 K": {"pure": 143, "with_defects": 90.7}, "along c, at 300 K": {"pure": 337, "with_defects": 173}, "at 200 K": {"pure": 395, "with_defects": 179}, "at 400 K": {"pure": 137, "with_defects": 89.2}, "at 600 K": {"pure": 80.8, "with_defects": 60.6}, "with boundaries that limit free paths to 20 nm, at 300 K": {"pure": 25.1, "with_defects": 19.7}, "with boundaries that limit free paths to 100 nm, at 300 K": {"pure": 66.8, "with_defects": 40.7}, "with boundaries that limit free paths to 1000 nm, at 300 K": {"pure": 143, "with_defects": 73.9}}, "below_which_half_of_the_heat_is_carried_by_relaxation_times_at_300_K": {"frequency_THz": {"pure": 5.0}, "free_path_nm": {"pure": 260}}, "mean_scattering_rates_of_phonons_at_300_K_per_ns": {"2 THz": {"by_the_defects": 0.46, "by_their_mass_alone": 0.41, "by_their_bonds_alone": 0.023, "in_the_pure_crystal": 5.8}, "3 THz": {"by_the_defects": 4.1, "by_their_mass_alone": 3.3, "by_their_bonds_alone": 0.4, "in_the_pure_crystal": 13}, "4 THz": {"by_the_defects": 13, "by_their_mass_alone": 10, "by_their_bonds_alone": 0.42, "in_the_pure_crystal": 17}, "6 THz": {"by_the_defects": 110, "by_their_mass_alone": 95, "by_their_bonds_alone": 1.6, "in_the_pure_crystal": 37}, "8 THz": {"by_the_defects": 88, "by_their_mass_alone": 79, "by_their_bonds_alone": 10, "in_the_pure_crystal": 52}, "12 THz": {"by_the_defects": 85, "by_their_mass_alone": 52, "by_their_bonds_alone": 40, "in_the_pure_crystal": 86}}}, "lowest_resonance": "none up to 14 THz, below which over 90% of the pure crystal's heat is carried", "the_guest's_neighbours": [{"to": "4 N", "distance_Å": 1.78, "stretching_constant_eV_per_Å2": 18.5}], "Si's_neighbours_in_the_pure_crystal": [{"to": "4 N", "distance_Å": 1.73, "stretching_constant_eV_per_Å2": 15.8}], "principal_stiffnesses_against_moving_that_atom_alone_eV_per_Å2": {"As": [37.5, 41.2, 44.4], "Si in the pure crystal": [33.6, 36.5, 38.8]}}, "HSE06": {"mean_conductivity_at_300_K_without_free_carriers_W_per_m_K": {"pure": 207, "1e17 per cm³": 207, "1e18 per cm³": 205, "1e19 per cm³": 187, "1e20 per cm³": 119, "1e21 per cm³": 50.9}, "defects_per_cm3_that_lower_it_by": {"a tenth": 1e+19, "half": 1.5e+20}, "with_1e20_defects_per_cm3": {"fall_at_300_K_percent": 43, "added_thermal_resistivity_at_300_K_m_K_per_kW": 3.6, "conductivity_at_300_K_with_part_of_the_scattering_W_per_m_K": {"the change of mass alone": 123, "the change of the bonds alone": 194}, "other_conductivities_W_per_m_K": {"across c, at 300 K": {"pure": 143, "with_defects": 91.2}, "along c, at 300 K": {"pure": 336, "with_defects": 174}, "at 200 K": {"pure": 391, "with_defects": 179}, "at 400 K": {"pure": 137, "with_defects": 90.1}, "at 600 K": {"pure": 81.0, "with_defects": 61.2}, "with boundaries that limit free paths to 20 nm, at 300 K": {"pure": 25.3, "with_defects": 20.0}, "with boundaries that limit free paths to 100 nm, at 300 K": {"pure": 67.2, "with_defects": 41.6}, "with boundaries that limit free paths to 1000 nm, at 300 K": {"pure": 143, "with_defects": 75.2}}, "below_which_half_of_the_heat_is_carried_by_relaxation_times_at_300_K": {"frequency_THz": {"pure": 5.0}, "free_path_nm": {"pure": 260}}, "mean_scattering_rates_of_phonons_at_300_K_per_ns": {"2 THz": {"by_the_defects": 0.44, "by_their_mass_alone": 0.41, "by_their_bonds_alone": 0.02, "in_the_pure_crystal": 6.0}, "3 THz": {"by_the_defects": 4.0, "by_their_mass_alone": 3.3, "by_their_bonds_alone": 0.34, "in_the_pure_crystal": 13}, "4 THz": {"by_the_defects": 12, "by_their_mass_alone": 10, "by_their_bonds_alone": 0.36, "in_the_pure_crystal": 17}, "6 THz": {"by_the_defects": 100, "by_their_mass_alone": 94, "by_their_bonds_alone": 1.4, "in_the_pure_crystal": 37}, "8 THz": {"by_the_defects": 85, "by_their_mass_alone": 78, "by_their_bonds_alone": 8.6, "in_the_pure_crystal": 53}, "12 THz": {"by_the_defects": 78, "by_their_mass_alone": 52, "by_their_bonds_alone": 32, "in_the_pure_crystal": 86}}}, "lowest_resonance": "none up to 14 THz, below which over 90% of the pure crystal's heat is carried", "the_guest's_neighbours": [{"to": "4 N", "distance_Å": 1.77, "stretching_constant_eV_per_Å2": 19.3}], "Si's_neighbours_in_the_pure_crystal": [{"to": "4 N", "distance_Å": 1.73, "stretching_constant_eV_per_Å2": 16.1}], "principal_stiffnesses_against_moving_that_atom_alone_eV_per_Å2": {"As": [38.7, 42.4, 45.7], "Si in the pure crystal": [33.9, 37.0, 39.3]}}, "PBEsol": {"mean_conductivity_at_300_K_without_free_carriers_W_per_m_K": {"pure": 165, "1e17 per cm³": 165, "1e18 per cm³": 163, "1e19 per cm³": 149, "1e20 per cm³": 97.0, "1e21 per cm³": 41.8}, "defects_per_cm3_that_lower_it_by": {"a tenth": 1.1e+19, "half": 1.7e+20}, "with_1e20_defects_per_cm3": {"fall_at_300_K_percent": 41, "added_thermal_resistivity_at_300_K_m_K_per_kW": 4.2, "conductivity_at_300_K_with_part_of_the_scattering_W_per_m_K": {"the change of mass alone": 103, "the change of the bonds alone": 152}, "other_conductivities_W_per_m_K": {"across c, at 300 K": {"pure": 113, "with_defects": 74.0}, "along c, at 300 K": {"pure": 267, "with_defects": 143}, "at 200 K": {"pure": 306, "with_defects": 144}, "at 400 K": {"pure": 110, "with_defects": 73.8}, "at 600 K": {"pure": 65.5, "with_defects": 50.2}, "with boundaries that limit free paths to 20 nm, at 300 K": {"pure": 23.3, "with_defects": 18.4}, "with boundaries that limit free paths to 100 nm, at 300 K": {"pure": 59.0, "with_defects": 37.0}, "with boundaries that limit free paths to 1000 nm, at 300 K": {"pure": 118, "with_defects": 64.7}}, "below_which_half_of_the_heat_is_carried_by_relaxation_times_at_300_K": {"frequency_THz": {"pure": 4.9}, "free_path_nm": {"pure": 210}}, "mean_scattering_rates_of_phonons_at_300_K_per_ns": {"2 THz": {"by_the_defects": 0.58, "by_their_mass_alone": 0.51, "by_their_bonds_alone": 0.041, "in_the_pure_crystal": 7.8}, "3 THz": {"by_the_defects": 4.9, "by_their_mass_alone": 3.8, "by_their_bonds_alone": 0.5, "in_the_pure_crystal": 17}, "4 THz": {"by_the_defects": 15, "by_their_mass_alone": 12, "by_their_bonds_alone": 0.52, "in_the_pure_crystal": 21}, "6 THz": {"by_the_defects": 110, "by_their_mass_alone": 95, "by_their_bonds_alone": 2.7, "in_the_pure_crystal": 45}, "8 THz": {"by_the_defects": 78, "by_their_mass_alone": 65, "by_their_bonds_alone": 13, "in_the_pure_crystal": 66}, "12 THz": {"by_the_defects": 79, "by_their_mass_alone": 49, "by_their_bonds_alone": 38, "in_the_pure_crystal": 110}}}, "lowest_resonance": "none up to 13 THz, below which over 90% of the pure crystal's heat is carried", "the_guest's_neighbours": [{"to": "4 N", "distance_Å": 1.79, "stretching_constant_eV_per_Å2": 17.7}], "Si's_neighbours_in_the_pure_crystal": [{"to": "4 N", "distance_Å": 1.74, "stretching_constant_eV_per_Å2": 15.6}], "principal_stiffnesses_against_moving_that_atom_alone_eV_per_Å2": {"As": [34.6, 38.8, 41.7], "Si in the pure crystal": [31.8, 35.1, 37.2]}}}, "agreement": "At 300 K, 1e20 of these defects per cm³ lower the mean conductivity by 43% in r²SCAN, 43% in HSE06 and 41% in PBEsol. So the methods agree closely on the added resistivity, whose largest value is 1.18 times the smallest. Beside that of the Si that it replaces, the guest's mean stiffness is 13% higher in r²SCAN, 15% higher in HSE06 and 11% higher in PBEsol. In every method the change of mass alone scatters more than that of the bonds. None of them has a resonance in the range that was searched.", "structure": {"host": {"cell_in_Å": {"r²SCAN": {"a": 7.605, "c": 2.906}, "HSE06": {"a": 7.598, "c": 2.902}, "PBEsol": {"a": 7.626, "c": 2.911}}, "sites_in_r²SCAN": [["Si", "6h", 0.1754, 0.406, 0.25], ["N", "2c", 0.3333, 0.6667, 0.25], ["N", "6h", 0.3303, 0.299, 0.25]], "starting_structure": "a measured one from the Crystallography Open Database"}, "the_guest's_place_in_r²SCAN_as_fractions_of_the_cell": [0.174, 0.407, 0.25], "nearby_atoms_in_r²SCAN_in_Å_from_the_guest_with_x_along_a_and_y_in_the_plane_of_a_and_b": [["As", 0.0, 0.0, 0.0], ["N", 0.23, 1.76, 0.0], ["N", 1.63, -0.72, 0.0], ["N", -0.81, -0.53, 1.49], ["N", -0.81, -0.53, -1.49], ["Si", 0.03, 0.0, -2.95], ["Si", 0.03, 0.0, 2.95], ["Si", -1.2, 2.79, 0.0], ["Si", 1.86, 2.42, 0.0], ["N", -2.55, 1.7, 0.0], ["Si", 2.46, -1.17, 1.48], ["Si", -2.25, -1.56, 1.46], ["Si", 2.46, -1.17, -1.48], ["Si", -2.25, -1.56, -1.46], ["N", -2.17, -2.48, 0.0], ["N", 0.22, 1.71, -2.89], ["N", 0.22, 1.71, 2.89]]}, "notes": {"on all the methods": ["These values are for this defect alone, spread at random, with no clusters or precipitates. The higher concentrations may be far more than the crystal can dissolve.", "A charged defect comes with free carriers or with other defects that balance its charge, and their own scattering is left out, as is any heat that carriers conduct. For a shallow dopant, the free carriers can scatter more than the dopant does.", "The charge's pull on the ions is included only within the supercell. In 16 tests in r²SCAN, carrying it on to 11 Å by Coulomb's law typically raised the added resistivity by about 10% (from −4 to +21%), so it's probably a little low here, unless other charges screen that pull. The rates at the lowest frequencies typically rose by half, and at most nearly threefold, while some others fell. In 56 more tests it moved the lowest resonance by over 10% in about a tenth, and at most by a factor of two.", "Spin–orbit coupling is left out.", "In r²SCAN, the added resistivity at 1e20 per cm³ changes by 0.96% without the finest mesh of wavevectors, by relaxation times, and by 0.28% if the second neighbours' own force constants come from the strain alone.", "Our conductivity of pure β-Si3N4 is about twice the measured one in r²SCAN and HSE06, and 1.5 times in PBEsol. Li and others (1999) found 69 W/(m K) across c and 180 along it, in single grains of a ceramic, and Tatsumi, Togo and Tanaka (arXiv:1612.08480), who quote that, calculated nearly the same. We haven't explained the gap, though fresh force constants in PBEsol gave our own value again within 5%. So our conductivities, and the shares by which defects lower them, may be much too high.", "The pure crystal's own force constants and scattering rates were calculated once beforehand, in 600 core-hours, which the runs below leave out.", "VASP prints its BRMIX warning once in a charged cell's first, rough run, since that starts from neutral atoms' density. That one is harmless."]}, "run_times": ["r²SCAN relaxation in VASP (84 atoms): 138 s on 16 vCPUs (Intel Xeon).", "r²SCAN force constants in VASP, 2 runs (84 atoms): 1,148 to 1,633 s each on 16 vCPUs (AMD EPYC).", "the change in the force constants, and the supercell's stability, 4 runs: 2 to 3 s each on 4 vCPUs (AMD EPYC).", "r²SCAN relaxation in VASP (210 atoms): 675 s on 32 vCPUs (Intel Xeon).", "r²SCAN force constants in VASP, 4 runs (210 atoms): 1,091 to 1,959 s each on 32 vCPUs (AMD EPYC).", "the T-matrix, and the Boltzmann equation in phono3py, 3 runs: 146 to 315 s each on 16 vCPUs (AMD EPYC, Intel Xeon).", "the scattering's phase shifts, for any resonances, 3 runs: 68 to 81 s each on 16 vCPUs (AMD EPYC, Intel Xeon).", "HSE06 relaxation in VASP (84 atoms): 371 s on 16 vCPUs (AMD EPYC).", "HSE06 force constants in VASP, 2 runs (84 atoms): 2,028 to 2,248 s each on 16 vCPUs (AMD EPYC, Intel Xeon).", "PBEsol relaxation in VASP (84 atoms): 79 s on 16 vCPUs (Intel Xeon).", "PBEsol force constants in VASP (84 atoms): 1,522 s on 16 vCPUs (AMD EPYC)."]}